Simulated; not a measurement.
{"material": "amorphous SiO₂/largely crystalline HfO₂ with an oxide layer of 75% B and 25% In", "family": "dipole layers between amorphous silica and largely crystalline hafnia", "design": {"dopant": "B", "codopant": "In", "share": 25}, "added_cations_1e14_per_cm2": {"B": 5.44, "In": 1.81}, "method": "Learned potentials made this structure. NEP89 quenched the two films, and PET-MAD relaxed them, and then, with every mass set to 25 u, melted the middle of the stack at 5000 K, held it at 3200 K for 4.5 ps, cooled it to 1400 K in 9 ps and then to 100 K, and relaxed it. r²SCAN at 500 eV (PAW, Γ point, dipole correction) then relaxed it for up to 12 steps, towards 0.12 eV/Å. Atoms tagged 0 stayed where the potentials put them, and those tagged 2 moved as one body. The undoped stacks' and crystalline oxides' values were calculated beforehand in the DFT code, with the same PAW files. A threshold shift is the vacuum step of a blank, which is the same stack with a layer of HfO₂, less this stack's.", "check_against_measurements": "This method missed its check: for six elements, differences between mean shifts were 0.32 V off, where 0.25 was allowed and predicting no change gives 0.44. That supports a large change's direction, and not its size. The other quantities are unchecked. No measured shift was compared for B. No measured shift was compared for In.", "limits": "There is no silicon channel, gate metal or fixed charge, and the layer was put at the interface by hand. The potentials have no explicit long-range electrostatics. PET-MAD's energies favour large dipoles more than r²SCAN's do, so it probably exaggerates differences between layers. The slab's free faces can set its gap. The melt's height is fixed by an assumed volume for each oxide, which the added thickness mostly repeats.", "note": "This is one small glass. Its step scatters from glass to glass by 0.6 to 1.2 V, depending on the layer, so only the mean of many is a prediction. A state's shares are as the DFT code divides it among the atoms, and another division would give other shares.", "zero_of_the_shifts": "The blank only adds HfO₂ to HfO₂, which should shift nothing, yet its vacuum step lies 0.26 ± 0.05 V from that of the stack with no layer, for an unknown cause. So the zero of these shifts is unsure by about that much, and those from the blank were mostly more negative than the measured ones. This layer's mean shift is negative from the blank and positive from the stack with no layer, so the calculation doesn't show which way it moves a threshold.", "threshold_shift_of_all_cells_V": {"mean": -0.153, "standard_error": 0.076, "cells": 126, "mean_from_the_stack_with_no_layer": 0.111}, "r2SCAN": {"vacuum_step_hafnia_less_silica_eV": -1.783, "slab_gap_eV": 3.577, "highest_filled_state_shares": {"O": 0.94, "Si": 0.0, "Hf": 0.02, "B": 0.02, "In": 0.01}, "lowest_empty_state_shares": {"O": 0.46, "Si": 0.0, "Hf": 0.09, "B": 0.06, "In": 0.39}, "threshold_shift_V": 0.138, "largest_force_left_eV_per_angstrom": 0.11, "dopants": {"B": {"effective_coordination_number": 2.79, "oxygen_bond_angstrom": 1.35, "share_of_its_oxygens_on_Si": 0.14, "share_of_its_oxygens_on_Hf": 0.5}, "In": {"effective_coordination_number": 4.34, "oxygen_bond_angstrom": 2.093, "share_of_its_oxygens_on_Si": 0.11, "share_of_its_oxygens_on_Hf": 0.56}}, "Si_O_Si_bridges": 46, "oxygens_on_one_Si": 4, "O_O_bonds": 0}, "structure_from_the_learned_potentials": {"cell_angstrom": [10.5, 10.5, 29.0], "elements": "O Si Si O O Si Si O O Si O O Si O O O O O Si O O O O O O O O O Si O O Si O O O Si Si O O O Si O O O Si O O Si O O Si Si Si O Si O O O O Si O O Si Si Si O Si Si O O O O O O Hf O Hf Hf O O O O Hf Hf O Hf O O O O O O Hf Hf O O Hf Hf O O Hf O O Hf Hf O O O O Hf Hf O O Hf O O Hf O O O O O Hf O O Hf O Hf O Hf O O O O Hf O O O Hf O O O O Hf B B In In O B O O O B B O O O O O O O O B", "tags": "01110100000101101000111101010101000000001111011110100011100101011101100111221122212122111222121122112212222111121121112212121211122222121122112111111111111111111111", "positions_angstrom": [[0.079, 10.281, 7.798], [8.208, 3.06, 11.774], [6.934, 5.657, 10.934], [0.8, 3.572, 9.906], [1.404, 2.57, 7.594], [6.836, 3.278, 9.25], [5.028, 10.358, 7.162], [2.867, 2.865, 5.484], [10.083, 4.404, 7.818], [9.795, 4.608, 6.206], [2.537, 8.238, 8.566], [6.604, 4.863, 9.552], [1.362, 2.436, 5.973], [8.842, 8.64, 12.126], [4.32, 0.406, 10.961], [9.0, 10.304, 5.639], [7.735, 6.991, 10.507], [5.268, 10.115, 8.742], [1.043, 3.939, 8.394], [8.203, 4.44, 5.855], [8.719, 9.154, 9.426], [5.575, 6.162, 11.671], [1.391, 1.592, 11.504], [0.994, 9.373, 10.099], [4.459, 1.349, 6.859], [0.527, 9.94, 12.447], [0.972, 0.906, 5.582], [4.406, 8.241, 10.494], [0.024, 10.211, 6.161], [1.453, 4.578, 12.058], [4.045, 9.175, 6.629], [4.505, 2.034, 11.004], [6.815, 3.069, 7.638], [0.403, 8.743, 5.639], [2.076, 5.134, 7.999], [9.358, 0.05, 8.85], [3.682, 5.298, 8.221], [0.218, 3.483, 5.446], [10.279, 6.094, 5.756], [7.656, 1.917, 5.52], [4.216, 6.702, 10.976], [0.491, 7.142, 12.76], [5.609, 2.427, 9.895], [3.248, 3.016, 10.731], [0.621, 7.326, 6.38], [3.884, 5.644, 9.788], [6.27, 2.077, 14.47], [5.143, 9.667, 10.286], [6.619, 9.448, 10.94], [2.228, 7.192, 6.169], [10.24, 8.608, 12.958], [4.264, 2.882, 6.33], [7.805, 0.562, 6.384], [8.265, 0.832, 7.929], [0.639, 0.206, 11.04], [8.172, 2.887, 10.128], [7.687, 4.63, 11.953], [6.435, 10.212, 6.38], [4.238, 3.925, 7.588], [1.454, 6.226, 11.805], [4.31, 6.599, 7.468], [1.05, 6.708, 10.291], [3.308, 7.849, 7.178], [1.692, 3.175, 11.176], [1.105, 7.967, 9.246], [9.885, 0.808, 10.176], [7.058, 3.302, 6.067], [7.979, 8.571, 10.756], [3.006, 6.672, 12.052], [5.545, 3.432, 5.451], [0.199, 7.421, 7.964], [2.277, 0.239, 16.208], [9.514, 7.582, 19.725], [0.818, 6.974, 15.828], [4.262, 3.769, 22.028], [0.381, 3.772, 23.503], [5.976, 9.111, 19.433], [3.295, 7.183, 18.432], [5.678, 5.524, 21.546], [3.148, 5.518, 21.74], [2.822, 0.267, 23.551], [10.264, 9.441, 17.484], [6.926, 2.018, 23.129], [0.918, 5.216, 19.498], [8.4, 5.519, 21.741], [6.927, 9.017, 23.129], [1.768, 0.385, 19.215], [3.033, 8.329, 15.085], [7.462, 5.689, 17.746], [8.072, 7.267, 23.552], [5.631, 3.772, 23.501], [5.675, 2.022, 21.543], [0.967, 5.144, 16.271], [1.677, 9.016, 23.13], [7.835, 8.77, 18.394], [9.746, 3.826, 19.908], [1.677, 5.518, 23.131], [4.264, 7.269, 22.03], [6.902, 0.506, 18.894], [10.189, 5.342, 17.94], [1.677, 2.018, 23.129], [0.381, 0.271, 23.502], [9.562, 2.077, 18.026], [9.514, 3.769, 22.029], [9.513, 7.27, 22.029], [0.38, 7.273, 23.505], [0.426, 2.022, 21.545], [8.496, 0.834, 15.957], [9.762, 0.141, 19.848], [1.016, 8.914, 15.938], [6.047, 5.384, 19.417], [3.149, 9.018, 21.741], [1.765, 3.44, 19.336], [8.682, 4.017, 17.734], [8.072, 0.267, 23.551], [3.271, 2.108, 15.194], [8.657, 0.237, 17.783], [4.844, 3.863, 15.287], [2.822, 7.265, 23.553], [3.148, 2.02, 21.74], [7.12, 7.227, 19.882], [8.399, 9.019, 21.741], [3.388, 0.099, 18.018], [2.823, 3.768, 23.554], [1.697, 7.209, 19.762], [9.513, 0.269, 22.028], [4.534, 0.187, 19.905], [5.587, 2.094, 19.361], [7.1, 1.962, 12.283], [4.262, 0.269, 22.028], [5.63, 0.273, 23.501], [0.428, 5.523, 21.546], [8.399, 2.02, 21.739], [5.63, 7.272, 23.504], [0.644, 9.03, 19.349], [0.427, 9.022, 21.545], [4.666, 8.942, 17.921], [4.835, 5.89, 17.883], [6.928, 5.518, 23.13], [5.678, 9.022, 21.546], [4.564, 7.308, 19.97], [7.022, 3.527, 18.98], [8.073, 3.768, 23.553], [0.445, 2.009, 19.497], [3.472, 3.443, 15.222], [8.232, 7.775, 19.265], [6.0, 5.574, 16.247], [9.495, 2.162, 14.729], [4.418, 1.753, 17.813], [6.045, 2.105, 13.113], [7.024, 3.703, 16.031], [4.821, 2.342, 12.586], [2.524, 4.384, 15.272], [6.044, 3.115, 15.296], [4.086, 7.663, 15.009], [2.136, 8.737, 17.816], [9.798, 3.92, 15.92], [5.183, 7.02, 14.992], [2.208, 5.581, 17.839], [0.955, 1.608, 14.794], [4.682, 3.865, 19.946], [9.459, 2.798, 12.74], [10.147, 8.947, 14.52], [2.111, 1.36, 15.368]]}, "structure_after_r2SCAN": {"cell_angstrom": [10.5, 10.5, 29.0], "elements": "O Si Si O O Si Si O O Si O O Si O O O O O Si O O O O O O O O O Si O O Si O O O Si Si O O O Si O O O Si O O Si O O Si Si Si O Si O O O O Si O O Si Si Si O Si Si O O O O O O Hf O Hf Hf O O O O Hf Hf O Hf O O O O O O Hf Hf O O Hf Hf O O Hf O O Hf Hf O O O O Hf Hf O O Hf O O Hf O O O O O Hf O O Hf O Hf O Hf O O O O Hf O O O Hf O O O O Hf B B In In O B O O O B B O O O O O O O O B", "tags": "01110100000101101000111101010101000000001111011110100011100101011101100111221122212122111222121122112212222111121121112212121211122222121122112111111111111111111111", "positions_angstrom": [[0.079, 10.281, 7.798], [8.214, 3.06, 11.75], [6.933, 5.656, 10.926], [0.788, 3.57, 9.904], [1.404, 2.57, 7.594], [6.831, 3.282, 9.243], [5.028, 10.358, 7.162], [2.867, 2.865, 5.484], [10.083, 4.404, 7.818], [9.795, 4.608, 6.206], [2.537, 8.238, 8.566], [6.599, 4.865, 9.545], [1.362, 2.436, 5.973], [8.848, 8.649, 12.097], [4.329, 0.406, 10.962], [9.0, 10.304, 5.639], [7.741, 6.984, 10.501], [5.268, 10.115, 8.742], [1.043, 3.939, 8.394], [8.203, 4.44, 5.855], [8.716, 9.148, 9.408], [5.575, 6.159, 11.666], [1.394, 1.582, 11.492], [0.994, 9.373, 10.086], [4.459, 1.349, 6.859], [0.548, 9.922, 12.439], [0.972, 0.906, 5.582], [4.402, 8.242, 10.494], [0.024, 10.211, 6.161], [1.46, 4.576, 12.046], [4.045, 9.175, 6.629], [4.5, 2.035, 10.98], [6.815, 3.069, 7.638], [0.403, 8.743, 5.639], [2.076, 5.134, 7.999], [9.358, 0.05, 8.85], [3.682, 5.298, 8.221], [0.218, 3.483, 5.446], [10.279, 6.094, 5.756], [7.656, 1.917, 5.52], [4.217, 6.703, 10.974], [0.485, 7.134, 12.743], [5.604, 2.427, 9.876], [3.236, 3.005, 10.704], [0.621, 7.326, 6.38], [3.879, 5.645, 9.79], [6.248, 2.067, 14.446], [5.144, 9.665, 10.282], [6.618, 9.438, 10.931], [2.228, 7.192, 6.169], [10.236, 8.6, 12.935], [4.264, 2.882, 6.33], [7.805, 0.562, 6.384], [8.265, 0.832, 7.929], [0.643, 0.196, 11.036], [8.168, 2.887, 10.109], [7.677, 4.623, 11.944], [6.435, 10.212, 6.38], [4.238, 3.925, 7.588], [1.458, 6.223, 11.794], [4.31, 6.599, 7.468], [1.06, 6.706, 10.282], [3.308, 7.849, 7.178], [1.684, 3.169, 11.168], [1.107, 7.965, 9.24], [9.878, 0.797, 10.188], [7.058, 3.302, 6.067], [7.978, 8.566, 10.736], [3.007, 6.672, 12.051], [5.545, 3.432, 5.451], [0.199, 7.421, 7.964], [2.261, 0.25, 16.158], [9.494, 7.583, 19.664], [0.822, 6.988, 15.77], [4.247, 3.764, 21.959], [0.365, 3.767, 23.433], [5.954, 9.107, 19.359], [3.272, 7.176, 18.359], [5.663, 5.519, 21.476], [3.133, 5.514, 21.671], [2.807, 0.263, 23.481], [10.246, 9.434, 17.431], [6.911, 2.013, 23.059], [0.895, 5.214, 19.427], [8.384, 5.514, 21.671], [6.912, 9.012, 23.059], [1.749, 0.386, 19.144], [3.03, 8.35, 15.038], [7.447, 5.688, 17.68], [8.056, 7.262, 23.483], [5.616, 3.767, 23.431], [5.66, 2.017, 21.474], [0.936, 5.155, 16.204], [1.662, 9.011, 23.061], [7.818, 8.768, 18.335], [9.73, 3.821, 19.838], [1.662, 5.513, 23.062], [4.248, 7.264, 21.96], [6.876, 0.503, 18.83], [10.163, 5.345, 17.873], [1.662, 2.013, 23.059], [0.366, 0.267, 23.432], [9.547, 2.068, 17.957], [9.499, 3.764, 21.959], [9.498, 7.265, 21.959], [0.365, 7.268, 23.435], [0.411, 2.018, 21.476], [8.464, 0.82, 15.901], [9.745, 0.144, 19.785], [1.001, 8.93, 15.891], [6.016, 5.383, 19.342], [3.134, 9.013, 21.671], [1.745, 3.441, 19.276], [8.664, 4.01, 17.672], [8.057, 0.262, 23.482], [3.26, 2.102, 15.122], [8.635, 0.229, 17.724], [4.815, 3.873, 15.23], [2.806, 7.261, 23.484], [3.133, 2.015, 21.67], [7.1, 7.212, 19.81], [8.384, 9.014, 21.671], [3.377, 0.099, 17.95], [2.808, 3.763, 23.485], [1.687, 7.209, 19.701], [9.497, 0.265, 21.958], [4.508, 0.182, 19.833], [5.568, 2.095, 19.289], [7.113, 1.961, 12.275], [4.247, 0.264, 21.958], [5.615, 0.268, 23.432], [0.413, 5.518, 21.477], [8.384, 2.015, 21.669], [5.615, 7.267, 23.434], [0.631, 9.03, 19.287], [0.412, 9.017, 21.475], [4.654, 8.943, 17.848], [4.814, 5.892, 17.796], [6.912, 5.513, 23.061], [5.662, 9.017, 21.476], [4.539, 7.296, 19.895], [7.001, 3.523, 18.926], [8.058, 3.763, 23.484], [0.43, 2.007, 19.429], [3.451, 3.44, 15.162], [8.212, 7.767, 19.2], [5.997, 5.602, 16.167], [9.481, 2.148, 14.685], [4.413, 1.745, 17.732], [6.044, 2.11, 13.088], [6.987, 3.702, 15.998], [4.83, 2.366, 12.552], [2.489, 4.366, 15.227], [6.01, 3.112, 15.262], [4.094, 7.7, 14.952], [2.122, 8.741, 17.76], [9.764, 3.916, 15.858], [5.19, 7.056, 14.922], [2.174, 5.578, 17.774], [0.938, 1.591, 14.729], [4.662, 3.866, 19.871], [9.475, 2.803, 12.699], [10.111, 8.941, 14.493], [2.1, 1.356, 15.3]]}, "run_times": ["melt and quench of 2 cells with the learned potential PET-MAD, 64 runs (164 atoms): 2,029 to 5,369 s each on 4 vCPUs (AMD EPYC, Intel Xeon).", "r²SCAN relaxation, 127 runs (164 atoms): 110 to 740 s each on 16 vCPUs (AMD EPYC, Intel Xeon).", "HSE06 single point, 4 runs (164 atoms): 589 to 679 s each on 16 vCPUs (AMD EPYC)."]}